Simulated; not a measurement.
{"material": "Mo₀.₅W₀.₅Se₂ on WTeS", "family": "stacked monolayers of transition-metal dichalcogenides", "design": {"first": "WTeS", "second": "Mo0.5W0.5Se2"}, "what": "The band offsets of one monolayer on another. The barrier for an electron is the second sheet's conduction edge less the first's, and for a hole the first's valence edge less the second's. Where a sheet's two faces are of different elements, the one named last faces the other sheet. A polar sheet's free structure may be given either way up. No sheet's stability was tested. Structures are Cartesian, in Å.", "method": "Each free sheet is relaxed in r²SCAN+rVV10 within its structure type, after a rough relaxation in PBEsol. Its band edges against the vacuum are HSE06's, with r²SCAN's shift by spin–orbit coupling. A slightly strained common cell, relaxed in r²SCAN+rVV10, adds the dipole that joining makes. It stands for a twisted or incommensurate stack, on which the spacing and binding depend. The sheets' mixing of states and screening of each other are left out, as are excitons, and an alloy is one ordered cell. All is in VASP, without spin polarisation.", "check_against_measurements": {"summary": "Five measured barriers for electrons, all between dichalcogenides of Mo, W or Pt, were missed by 0.07 eV on average, and the difference between two that share a sheet by 0.13 eV, against 0.29 for predicting no change. Three are differences of excitons' energies that neglect their binding, so are probably too small (Baranowski 2017, Catanzaro 2023, Zhao 2024), one is converted from a valence offset (Li 2021, with Goryca 2019's gaps), and the only one from tunnelling spectra was missed by 0.26 eV (Zhang 2025). No polar sheet, no sheet of Zr, Hf or Pd, and no gap or binding energy was checked.", "properties": {"barrier for electrons": {"bar": "missed, with only five measured junctions and four independent changes, where it asks for six of each (their error in a change was 0.13 eV, against 0.29 for predicting none)", "least_change_taken_as_resolved": "0.3 eV"}}, "failed": {"barrier for holes": "an error in a change of 1.12 eV, against a bar of 0.35 and 1.07 for predicting no change, mostly through three doubtful measurements among nine"}}, "first": {"name": "WTeS", "formula": "WTeS", "structure_type": "trigonal prisms, like MoS₂", "edges_against_the_facing_vacuum_eV": {"r2SCAN": {"valence": -5.868, "conduction": -4.512}, "HSE06": {"valence": -6.12, "conduction": -4.383}, "HSE06_with_spin_orbit_shift": {"valence": -6.078, "conduction": -4.428}}, "edges_in_this_cell's_zone": ["0.06 Å⁻¹ from Γ", "K"], "gap_eV": 1.649, "least_direct_gap_eV": 1.746, "vacuum_rise_from_far_to_facing_side_eV": 1.481, "before_relaxing": {"symbols": ["S", "W", "Te"], "cell": [[3.1702, 0.0, 0.0], [-1.5851, 2.745474, 0.0], [0.0, 0.0, 17.635568]], "positions": [[0.0, 1.830316, 7.0], [0.0, 0.0, 8.583144], [0.0, 1.830316, 10.635568]]}, "relaxed": {"symbols": ["S", "W", "Te"], "cell": [[3.349885, 0.0, 0.0], [-1.674943, 2.901086, 0.0], [0.0, 0.0, 17.371237]], "positions": [[-0.0, 1.934057, 7.0], [-0.0, 0.0, 8.476005], [-0.0, 1.934057, 10.371237]]}}, "second": {"name": "Mo0.5W0.5Se2", "formula": "MoWSe4", "structure_type": "trigonal prisms, with the metals ordered in a 2×2 cell", "edges_against_the_facing_vacuum_eV": {"r2SCAN": {"valence": -5.431, "conduction": -3.841}, "HSE06": {"valence": -5.625, "conduction": -3.689}, "HSE06_with_spin_orbit_shift": {"valence": -5.459, "conduction": -3.7}}, "edges_in_this_cell's_zone": ["K", "K"], "gap_eV": 1.759, "least_direct_gap_eV": 1.759, "vacuum_rise_from_far_to_facing_side_eV": -0.0, "before_relaxing": {"symbols": ["Se", "Mo", "Se", "Se", "Mo", "Se", "Se", "W", "Se", "Se", "W", "Se"], "cell": [[6.7072, 0.0, 0.0], [-3.3536, 5.808606, 0.0], [0.0, 0.0, 17.349461]], "positions": [[-0.0, 1.936202, 7.0], [0.0, 0.0, 8.674731], [-0.0, 1.936202, 10.349461], [-1.6768, 4.840505, 7.0], [-1.6768, 2.904303, 8.674731], [-1.6768, 4.840505, 10.349461], [3.3536, 1.936202, 7.0], [3.3536, 0.0, 8.674731], [3.3536, 1.936202, 10.349461], [1.6768, 4.840505, 7.0], [1.6768, 2.904303, 8.674731], [1.6768, 4.840505, 10.349461]]}, "relaxed": {"symbols": ["Se", "Mo", "Se", "Se", "Mo", "Se", "Se", "W", "Se", "Se", "W", "Se"], "cell": [[6.614551, 0.000337, 0.0], [-3.306984, 5.727864, 0.0], [0.0, 0.0, 17.327171]], "positions": [[0.001063, 1.909902, 7.0], [0.004813, 0.002779, 8.663585], [0.001063, 1.909902, 10.327171], [-1.652429, 4.773834, 7.0], [-1.648679, 2.866711, 8.663585], [-1.652429, 4.773834, 10.327171], [3.306635, 1.909087, 7.002465], [-0.004978, 5.72499, 8.663585], [3.306635, 1.909087, 10.324706], [1.653143, 4.773019, 7.002465], [1.648514, 2.861058, 8.663585], [1.653143, 4.773019, 10.324706]]}}, "alignment": "type II, with electrons in WTeS and holes in Mo₀.₅W₀.₅Se₂, 1.07 eV apart", "barriers_from_first_into_second_eV": {"electron": 0.687, "hole": -0.577}, "stack": {"principal_strains": [[-0.0254, -0.0254], [0.0275, 0.0275]], "spacing_A": 3.433, "rigid_binding_meV_per_A2": 17.59, "rise_of_second_sheet_by_the_dipole_eV": -0.041, "before_relaxing": {"symbols": ["S", "W", "Te", "S", "W", "Te", "S", "W", "Te", "S", "W", "Te", "S", "W", "Te", "S", "W", "Te", "S", "W", "Te", "S", "W", "Te", "S", "W", "Te", "S", "W", "Te", "S", "W", "Te", "S", "W", "Te", "S", "W", "Te", "Se", "Mo", "Se", "Se", "Mo", "Se", "Se", "W", "Se", "Se", "W", "Se", "Se", "Mo", "Se", "Se", "Mo", "Se", "Se", "W", "Se", "Se", "W", "Se", "Se", "Mo", "Se", "Se", "Mo", "Se", "Se", "W", "Se", "Se", "W", "Se"], "cell": [[11.771235, 0.0, 0.0], [-5.885127, 10.194472, 0.0], [0.0, 0.0, 24.037408]], "positions": [[-1.35783, 8.103298, 10.371237], [-2.715986, 9.410282, 8.895232], [-1.35783, 8.103298, 7.0], [1.811311, 7.319108, 10.371237], [0.453155, 8.626091, 8.895232], [1.811311, 7.319108, 7.0], [4.980452, 6.534918, 10.371237], [3.622296, 7.841901, 8.895232], [4.980452, 6.534918, 7.0], [8.149593, 5.750728, 10.371237], [6.791437, 7.057711, 8.895232], [8.149593, 5.750728, 7.0], [-0.452501, 4.966537, 10.371237], [-1.810657, 6.273521, 8.895232], [-0.452501, 4.966537, 7.0], [2.71664, 4.182347, 10.371237], [1.358484, 5.489331, 8.895232], [2.71664, 4.182347, 7.0], [5.885781, 3.398157, 10.371237], [4.527625, 4.705141, 8.895232], [5.885781, 3.398157, 7.0], [9.054922, 2.613967, 10.371237], [7.696766, 3.920951, 8.895232], [9.054922, 2.613967, 7.0], [0.452827, 1.829777, 10.371237], [-0.905329, 3.136761, 8.895232], [0.452827, 1.829777, 7.0], [3.621968, 1.045587, 10.371237], [2.263812, 2.35257, 8.895232], [3.621968, 1.045587, 7.0], [6.791109, 0.261397, 10.371237], [5.432953, 1.56838, 8.895232], [6.791109, 0.261397, 7.0], [4.075123, 9.671678, 10.371237], [8.602094, 0.78419, 8.895232], [4.075123, 9.671678, 7.0], [-4.526971, 8.887488, 10.371237], [0.0, 0.0, 8.895232], [-4.526971, 8.887488, 7.0], [1.290609, 5.266243, 17.037408], [0.307472, 6.961369, 15.373823], [1.290609, 5.266243, 13.710237], [4.233336, 3.567165, 17.037408], [3.250199, 5.262291, 15.373823], [4.233336, 3.567165, 13.710237], [-1.651271, 3.568915, 17.034943], [3.256017, 1.874493, 15.373823], [-1.651271, 3.568915, 13.712702], [1.291456, 1.869836, 17.034943], [0.31329, 3.573572, 15.373823], [1.291456, 1.869836, 13.712702], [7.176063, 1.868086, 17.037408], [6.192926, 3.563212, 15.373823], [7.176063, 1.868086, 13.710237], [4.233663, 10.363479, 17.037408], [9.135653, 1.864133, 15.373823], [4.233663, 10.363479, 13.710237], [4.234183, 0.170758, 17.034943], [3.256344, 8.670807, 15.373823], [4.234183, 0.170758, 13.712702], [1.291783, 8.666151, 17.034943], [6.198744, 0.175414, 15.373823], [1.291783, 8.666151, 13.712702], [7.17639, 8.664401, 17.037408], [6.193253, 10.359526, 15.373823], [7.17639, 8.664401, 13.710237], [-1.652118, 6.965322, 17.037408], [-2.635255, 8.660448, 15.373823], [-1.652118, 6.965322, 13.710237], [4.23451, 6.967072, 17.034943], [-2.629437, 5.27265, 15.373823], [4.23451, 6.967072, 13.712702], [7.177237, 5.267994, 17.034943], [6.199071, 6.971729, 15.373823], [7.177237, 5.267994, 13.712702]]}, "relaxed": {"symbols": ["S", "W", "Te", "S", "W", "Te", "S", "W", "Te", "S", "W", "Te", "S", "W", "Te", "S", "W", "Te", "S", "W", "Te", "S", "W", "Te", "S", "W", "Te", "S", "W", "Te", "S", "W", "Te", "S", "W", "Te", "S", "W", "Te", "Se", "Mo", "Se", "Se", "Mo", "Se", "Se", "W", "Se", "Se", "W", "Se", "Se", "Mo", "Se", "Se", "Mo", "Se", "Se", "W", "Se", "Se", "W", "Se", "Se", "Mo", "Se", "Se", "Mo", "Se", "Se", "W", "Se", "Se", "W", "Se"], "cell": [[11.771235, 0.0, 0.0], [-5.885127, 10.194472, 0.0], [0.0, 0.0, 24.141452]], "positions": [[-1.357157, 8.107111, 10.440231], [-2.714672, 9.412197, 8.932556], [-1.357848, 8.103455, 7.00139], [1.812825, 7.316498, 10.442799], [0.453604, 8.625452, 8.934656], [1.811427, 7.319217, 7.001643], [4.983897, 6.532063, 10.437106], [3.622346, 7.839455, 8.932848], [4.980647, 6.534607, 7.001467], [8.155322, 5.753245, 10.439815], [6.792992, 7.057345, 8.93244], [8.149811, 5.750758, 7.001849], [-0.452596, 4.966945, 10.444185], [-1.808022, 6.274387, 8.93388], [-0.452372, 4.966341, 7.001725], [2.714526, 4.1833, 10.443726], [1.357852, 5.48975, 8.934529], [2.716512, 4.182217, 7.002213], [5.887064, 3.398514, 10.446904], [4.528082, 4.702465, 8.934961], [5.885882, 3.398025, 7.002114], [9.054154, 2.613014, 10.4436], [7.696074, 3.92114, 8.935738], [9.054684, 2.613862, 7.002486], [0.447183, 1.829691, 10.436819], [-0.907217, 3.137709, 8.934164], [0.452705, 1.830131, 7.000798], [3.619549, 1.048956, 10.440128], [2.262125, 2.353365, 8.934266], [3.622061, 1.045838, 7.002017], [6.790033, 0.259188, 10.444312], [5.433982, 1.569623, 8.936048], [6.791266, 0.261345, 7.002585], [4.074376, 9.665932, 10.435249], [8.601419, 0.783611, 8.935181], [4.074713, 9.671519, 7.000696], [-4.526345, 8.89019, 10.429895], [-0.001447, 0.00034, 8.93027], [-4.526664, 8.88738, 7.0], [1.289204, 5.263876, 17.139603], [0.306802, 6.959604, 15.505492], [1.289706, 5.264843, 13.8679], [4.231712, 3.565092, 17.140172], [3.248395, 5.260503, 15.50626], [4.23277, 3.564177, 13.869073], [-1.649694, 3.571773, 17.136492], [3.258495, 1.875491, 15.507502], [-1.648592, 3.572112, 13.872888], [1.292737, 1.872055, 17.137473], [0.314829, 3.575844, 15.505691], [1.298871, 1.87255, 13.877912], [7.174848, 1.865532, 17.140192], [6.191466, 3.560974, 15.507254], [7.17481, 1.866894, 13.868056], [10.117581, 0.166871, 17.140783], [9.134568, 1.864597, 15.507554], [10.118007, 0.172735, 13.876458], [4.235674, 0.172715, 17.136689], [3.256205, 8.673565, 15.507294], [4.238336, 0.170069, 13.875922], [1.293097, 8.668539, 17.136468], [6.200276, 0.177022, 15.506187], [1.291925, 8.671021, 13.872883], [-4.596221, 8.662136, 17.141452], [0.306853, 0.164702, 15.508976], [-4.596975, 8.659875, 13.880597], [-1.653249, 6.962482, 17.140278], [-2.63476, 8.657438, 15.508033], [-1.654753, 6.958186, 13.870555], [4.235215, 6.969144, 17.137527], [-2.629395, 5.273222, 15.505815], [4.231249, 6.972116, 13.877839], [7.178448, 5.270267, 17.136719], [6.198014, 6.971895, 15.508514], [7.173906, 5.267774, 13.875777]]}}, "run_times": ["r²SCAN+rVV10 relaxation of a free sheet in VASP, on 10×10 k-points (3 atoms): 247 s on 16 vCPUs (Intel Xeon).", "r²SCAN and HSE06 bands of a free sheet in VASP, on 18×18 k-points (3 atoms): 421 s on 16 vCPUs (AMD EPYC).", "r²SCAN bands of a free sheet with spin–orbit coupling in VASP, on 36×36 k-points (3 atoms): 406 s on 16 vCPUs (Intel Xeon).", "r²SCAN+rVV10 relaxation of a free sheet in VASP, on 5×5 k-points (12 atoms): 2,702 s on 16 vCPUs (Intel Xeon).", "r²SCAN and HSE06 bands of a free sheet in VASP, on 6×6 k-points (12 atoms): 463 s on 60 vCPUs (Intel Xeon).", "r²SCAN bands of a free sheet with spin–orbit coupling in VASP, on 6×6 k-points (12 atoms): 241 s on 60 vCPUs (Intel Xeon).", "r²SCAN+rVV10 search for the stack's spacing in VASP, on 2×2 k-points (75 atoms): 1,829 s on 60 vCPUs (Intel Xeon).", "r²SCAN+rVV10 relaxation of the stack in VASP, on 2×2 k-points (75 atoms): 2,294 s on 60 vCPUs (Intel Xeon).", "r²SCAN+rVV10 energy and dipole of the stack in VASP, on 2×2 k-points (75 atoms): 1,812 s on 60 vCPUs (AMD EPYC).", "r²SCAN+rVV10 energy and dipole of the stack's lower sheet in VASP, on 2×2 k-points (39 atoms): 283 s on 60 vCPUs (Intel Xeon).", "r²SCAN+rVV10 energy and dipole of the stack's upper sheet in VASP, on 2×2 k-points (36 atoms): 511 s on 60 vCPUs (Intel Xeon)."]}